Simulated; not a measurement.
{"formula": "FeCo2RhN", "space_group": "P4/mmm", "property": "relaxed structure and formation energy", "method": {"name": "r²SCAN", "program": "dft", "known_error": "On magnetic metals in our tests, it missed measured formation enthalpies by 0.08 eV per atom and volumes by 2% on average. Its competing phases and elements may have used any of our builds. Put on one zero, their energies agreed within 0.13 meV per atom in nine of ten, but about one magnetic run in fifty ended in another state."}, "notes": ["A learned potential took the relaxation's first steps, and DFT finished it. No distortion of lower symmetry was looked for, except any that an order of spins or orbitals brings, so the crystal may be unstable against one.", "The hull is built from a list of measured and predicted phases of these elements, in the same method. Most of those were relaxed by a learned potential and then loosely by DFT, which in a few left the potential's cell as it was.", "In our tests the cohesive energies of 22 transition metals missed by 0.4 eV per atom on average, and a compound carries its elements' errors in proportion.", "The states at the Fermi level are averaged over about 0.1 eV.", "Our list of phases has no other structure of this formula, so none was compared.", "The calculation leaves out spin–orbit coupling, which is strong on Rh, and can change or remove the moments, and with them the order and any gap.", "r²SCAN can give a metal moments that are too large, or that the real one lacks, and can choose the wrong order."], "structure": {"cell": {"a": 3.743, "c": 3.878}, "sites": [["Fe", "1a", 0, 0, 0], ["Co", "2e", 0, 0.5, 0.5], ["Rh", "1c", 0.5, 0.5, 0], ["N", "1b", 0, 0, 0.5]], "relaxed_in": "r²SCAN", "before_relaxation": {"source": "a calculated one from the Alexandria database", "space_group": "P4/mmm", "cell": {"a": 3.777, "c": 3.88}, "sites": [["Fe", "1a", 0, 0, 0], ["Co", "2e", 0, 0.5, 0.5], ["Rh", "1c", 0.5, 0.5, 0], ["N", "1b", 0, 0, 0.5]]}}, "values": {"formation_energy_eV_per_atom": -0.047, "energy_above_hull_meV_per_atom": 56, "cohesive_energy_eV_per_atom": 4.92, "band_gap_eV": 0.0, "states_at_fermi_level_per_eV_per_atom": 0.6, "unenhanced_sommerfeld_coefficient_mJ_per_K2_per_mol_of_atoms": 1.42, "density_g_per_cm3": 8.88, "volume_Å3_per_atom": 10.87, "magnetic_order": "ferromagnetic", "kind_of_order_is_decided_in_this_method": true, "net_moment_μB_per_formula_unit": 7.52, "dimensions_of_bonding": 3, "is_polar": false, "nearest_neighbours_Å": {"Co–N": 1.87, "Fe–N": 1.94, "Fe–Rh": 2.65}, "neighbours": {"Fe": "2 N at 1.94 Å (180° apart), 4 Rh at 2.65 Å and 8 Co at 2.69 Å", "Co": "2 N at 1.87 Å (180° apart), 4 Co at 2.65 Å, 4 Fe at 2.69 Å and 4 Rh at 2.69 Å", "Rh": "4 Fe at 2.65 Å and 8 Co at 2.69 Å [cuboctahedron]", "N": "4 Co at 1.87 Å and 2 Fe at 1.94 Å [NCo₄Fe₂ octahedron]"}, "shortest_distances_of_other_pairs_Å": {"Fe–Fe": 3.74, "Rh–Rh": 3.74}, "lowest_mixture_of_other_formulas": [{"formula": "Co7Rh6", "space_group": "R-3m", "share_of_atoms": 0.4, "formation_energy_eV_per_atom": -0.029, "structure_is_from": "our own calculations"}, {"formula": "FeCo", "space_group": "Pm-3m", "share_of_atoms": 0.369, "formation_energy_eV_per_atom": -0.219, "structure_is_from": "the Materials Project"}, {"formula": "N2", "space_group": "Pa-3", "share_of_atoms": 0.2, "formation_energy_eV_per_atom": -0.016, "structure_is_from": "the Materials Project"}, {"formula": "FeRh", "space_group": "Pm-3m", "share_of_atoms": 0.031, "formation_energy_eV_per_atom": -0.235, "structure_is_from": "the Materials Project"}], "energy_above_that_mixture_meV_per_atom": 56}, "notes_on_the_results": {"notes": ["The formation energy is relative to ferromagnetic bcc Fe, ferromagnetic fcc Co (lower in r²SCAN than its usual form), fcc Rh and N₂ molecules."]}, "run_times": {"relaxation_and_ground_state": ["The learned potential PET-OMat, first guess at the structure, which DFT may not use (5 atoms): 7 s on 4 vCPUs (Intel Xeon).", "r²SCAN single point, 17 runs: from 5 s (5 atoms, 144 k-points, spin-polarised) to 35 s (10 atoms, 784 k-points, spin-polarised) on 4 vCPUs (AMD EPYC), summing to 4.8 min.", "r²SCAN single point (10 atoms, 432 k-points, spin-polarised, light settings): 11 s on 16 vCPUs (AMD EPYC).", "r²SCAN relaxation (5 atoms, 686 k-points, spin-polarised, 6 steps): 20 s on 4 vCPUs (AMD EPYC).", "r²SCAN relaxation, 3 runs (10 atoms, spin-polarised): from 20 s (384 k-points, 9 steps) to 41 s (392 k-points, 14 steps) on 16 vCPUs (AMD EPYC), summing to 83 s.", "r²SCAN single point with band energies (5 atoms, 1,568 k-points, bands at 354 k-points, spin-polarised): 11 s on 16 vCPUs (AMD EPYC).", "Together these used 49 vCPU-minutes."]}}